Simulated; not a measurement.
{"formula": "La4ZnSn3", "space_group": "Pmm2", "property": "electric field gradients and quadrupole couplings", "method": {"name": "r²SCAN", "program": "dft", "known_error": "In our tests on 74 crystals, none a known magnet or with a U, 83 quadrupole couplings lay typically 10% from the measured ones, but small ones can be far off, and in four salts with nearly degenerate d orbitals Fe's Mössbauer splittings were mostly 1.6 to 3 times too large."}, "notes": ["The gradients are for atoms at rest. Vzz is the tensor's principal value of largest size. A coupling is the size of eQVzz/h, for the isotope's tabulated quadrupole moment Q (Stone, IAEA, INDC(NDS)-0833, 2021). A site's number counts its element's sites in the structure's order.", "Spin–orbit coupling is left out, which can move the gradients at and beside Sn. In our tests it moved some heavy elements' by next to nothing, and Bi's in Bi₂Se₃ by over half.", "The gradients are those of the magnetic state, whose order, uneven filling of the orbitals or slight distortion can give a site a gradient or an asymmetry that the structure's symmetry forbids. Where it makes a site's atoms differ, the largest is given. An NQR line leaves out the hyperfine field of that order, which would split it.", "The remaining notes are on the crystal's structure and ground state.", "r²SCAN can give a metal moments that are too large, or that the real one lacks, and can choose the wrong order."], "caution": "Some of these results are doubtful; see the notes after them.", "structure": {"cell": {"a": 4.469, "b": 4.687, "c": 12.009}, "sites": [["La", "1a", 0, 0, 0], ["La", "1b", 0, 0.5, 0.4916], ["La", "1c", 0.5, 0, 0.7118], ["La", "1d", 0.5, 0.5, 0.2174], ["Zn", "1a", 0, 0, 0.2791], ["Sn", "1b", 0, 0.5, 0.7712], ["Sn", "1c", 0.5, 0, 0.4263], ["Sn", "1d", 0.5, 0.5, 0.938]], "relaxed_in": "r²SCAN", "starting_structure": "a calculated one from the Alexandria database"}, "values": {"sites": {"La1": {"Vzz_1e21_V_per_m2": -1.53, "asymmetry": 0.36, "Vzz_axis": "along a", "isotope": "139La", "quadrupole_coupling_size_MHz": 7.62, "highest_NQR_line_MHz": 1.61}, "La2": {"Vzz_1e21_V_per_m2": 5.81, "asymmetry": 0.33, "Vzz_axis": "along c (towards a neighbouring Sn)", "isotope": "139La", "quadrupole_coupling_size_MHz": 29.0, "highest_NQR_line_MHz": 6.14}, "La3": {"Vzz_1e21_V_per_m2": -1.93, "asymmetry": 0.37, "Vzz_axis": "along a", "isotope": "139La", "quadrupole_coupling_size_MHz": 9.59, "highest_NQR_line_MHz": 2.03}, "La4": {"Vzz_1e21_V_per_m2": -1.3, "asymmetry": 0.11, "Vzz_axis": "along c (towards a neighbouring Sn)", "isotope": "139La", "quadrupole_coupling_size_MHz": 6.49, "highest_NQR_line_MHz": 1.39}, "Zn": {"Vzz_1e21_V_per_m2": -2.66, "asymmetry": 0.75, "isotope": "67Zn", "quadrupole_coupling_size_MHz": 7.85, "highest_NQR_line_MHz": 2.16}, "Sn1": {"Vzz_1e21_V_per_m2": -15.4, "asymmetry": 0.08}, "Sn2": {"Vzz_1e21_V_per_m2": -7.05, "asymmetry": 0.62}, "Sn3": {"Vzz_1e21_V_per_m2": -15.4, "asymmetry": 0.1}}}, "ground_state": {"method": "r²SCAN", "program": "dft", "energy_above_hull_meV_per_atom": 77, "magnetic_order": "antiferromagnetic"}, "notes_on_the_results": {"notes": ["At Zn, Sn1, Sn2 and Sn3, a coarser mesh of k-points may change the gradient by up to a quarter, or by 0.04 × 10²¹ V/m² where it is small."]}, "run_times": {"this_property": ["r²SCAN single point with electric field gradients, 2 runs (16 atoms, spin-polarised): 2.6 min (180 k-points) and 3.9 min (396 k-points) on 16 vCPUs (AMD EPYC)."]}}